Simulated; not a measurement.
{"formula": "Sc5Sb2P", "space_group": "Pnma", "property": "Mössbauer parameters", "of": {"nucleus": "121Sb"}, "method": {"name": "r²SCAN", "program": "dft", "known_error": "In our tests its isomer shifts missed 16 measured ones by 0.5 mm/s on average, and its quadrupole couplings missed 83 measured ones of various elements, three of them Sb's, by 10% in the median."}, "notes": ["The parameters are for atoms at rest. Velocities are for the γ ray of 37.13 keV. The coupling is eQVzz, for the ground level's tabulated quadrupole moment Q of −543 mb (Stone, IAEA, INDC(NDS)-0833, 2021).", "The isomer shift is against InSb, from the density at the nucleus by a straight line that is fitted to the measured shifts of 16 sites. In our tests that line put InSb itself at +0.47 mm/s, and not at zero. How well it ranks similar crystals hasn't been tested.", "Spin–orbit coupling is left out, which can move the gradients at and beside Sb. In our tests it moved some heavy elements' by next to nothing, and Bi's in Bi₂Se₃ by over half."], "values": {"sites": {"Sb": {"isomer_shift_mm_per_s": 1.88, "quadrupole_coupling_mm_per_s": 2.56, "Vzz_1e21_V_per_m2": -5.83, "asymmetry": 0.59, "Vzz_axis": "at 40° to its shortest bond (to Sc)"}}}, "structure": {"cell": {"a": 11.174, "b": 8.357, "c": 7.393}, "sites": [["Sc", "4c", 0.0012, 0.25, 0.0399], ["Sc", "4c", 0.2064, 0.25, 0.3491], ["Sc", "4c", 0.2947, 0.25, 0.8703], ["Sc", "8d", 0.0635, 0.0518, 0.6845], ["Sb", "8d", 0.1728, 0.511, 0.0741], ["P", "4c", 0.4832, 0.25, 0.0756]], "relaxed_in": "r²SCAN", "starting_structure": "a guess, made by putting other elements into another crystal's structure, and relaxing or resizing it with learned potentials"}, "ground_state": {"method": "r²SCAN", "program": "dft", "energy_above_hull_meV_per_atom": 0, "magnetic_order": "none"}, "notes_on_the_results": {"notes": ["By Löwdin's projections, Sb's valence shell holds 1.55 s and 4.07 p electrons, of which the p orbital along the axis of Vzz holds 1.37 electrons, and the two across it 1.35 each on average. These counts move charge from anions to cations, so they compare only between sites with like neighbours, and to about 0.03 electron. In our tests an imbalance of under 0.2 electron followed the gradient poorly. In a few test crystals an s electron was worth about −19 mm/s of shift, and a p electron +1."]}, "run_times": {"this_property": ["r²SCAN single point with electric field gradients, 2 runs (32 atoms): 15 s (72 k-points) and 25 s (144 k-points) on 16 vCPUs (AMD EPYC).", "r²SCAN single point (32 atoms, 144 k-points): 35 s on 16 vCPUs (AMD EPYC).", "Together these used 20 vCPU-minutes."]}}